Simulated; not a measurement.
{"formula": "FeBO3", "space_group": "R-3c", "property": "lattice thermal conductivity", "of": {"temperature_K": 300}, "method": {"name": "the phonons' Boltzmann equation with three-phonon, four-phonon and isotope scattering but none by spins, and wave-like tunnelling between branches, on forces from r²SCAN+U", "program": "The DFT code, phono3py 4.13 and FourPhonon 1.3, with our own scripts for the force constants", "known_error": "In our test of r²SCAN near 300 K on 44 crystals that are bonded in three dimensions, it lay typically 13% above single crystals' measured values and 50% above polycrystals', and one in ten was off by a factor of 2. None of those was a metal or a magnet, or held hydrogen."}, "notes": ["The crystal is taken as perfectly ordered, and any mixing of its elements on one kind of site, as in a solid solution, would usually lower the conductivity, and greatly if their masses differ widely.", "The conductivity is a mean over directions, for the perfect lattice as it is at 0 K, whether or not that survives to this temperature.", "The force constants were fitted to the forces in 96 randomly displaced supercells, with Born charges found by perturbation theory with PBEsol+U, on the crystal as relaxed in that, with a U of 3.5 eV on Fe.", "The forces are those of the antiferromagnetic state that was calculated, at 0 K. Heat that the spins carry is left out, and so is their scattering of phonons. That scattering would lower the lattice's part, above all where the spins are disordered. In our test at 300 K, MnF₂, MnO and MnTe, and NiO and Fe₂O₃ with a U, came out at 0.7 to 1.4 times their measured conductivities, but Cr₂O₃ at 3.4 times.", "The strongest bonds set the cubic forces' share, which says little of a loosely held atom.", "The carriers' medians are weighted by the heat that each mode carries, and that of the free path needn't be the product of the other two. These medians follow whichever modes still carry the heat, so more scattering can raise them.", "Branches are counted from the lowest at each wavevector.", "The phonons' mesh has 1,089 wavevectors, and a listed mode's share of the heat is that of all its equivalent wavevectors together. The modes nearest Γ also stand for the longer waves that the mesh misses, so their shares, and those of the lowest frequencies, depend on the mesh.", "Tunnelling between branches is in the conductivity, and is left out of the shares of the heat and of the medians.", "The grains' walls are taken to scatter every phonon. The values by axis within one grain have the bulk crystal's tunnelling.", "The heat capacity and the diffusivity too are the vibrations' alone.", "Wavevectors q are in the reciprocal axes of the conventional cell.", "The remaining notes are on the crystal's structure and ground state.", "In our tests on oxides, the gap in r²SCAN with a U missed measured ones by 0.5 eV on average, and was about as often too wide as too narrow.", "r²SCAN+U can choose the wrong magnetic order, or give one to a crystal that really has none."], "values": {"conductivity_W_per_m_K": 17, "conductivity_by_axis_W_per_m_K": {"a": 18, "b": 18, "c": 16}, "isotopically_pure_conductivity_W_per_m_K": 17, "conductivity_in_100_nm_grains_W_per_m_K": 11, "conductivity_by_axis_within_one_100_nm_grain_W_per_m_K": {"a": 12, "b": 12, "c": 10}, "frequency_below_which_heat_is_carried_in_100_nm_grains_cm-1": {"50%": 152, "90%": 296}, "percent_of_heat_by_the_lowest_three_branches_in_100_nm_grains": 67, "lattice_thermal_diffusivity_mm2_per_s": 5.9, "isochoric_heat_capacity_MJ_per_m3_K": 2.87, "heat_carriers": {"median_free_path_nm": 36, "median_speed_km_per_s": 4.5, "median_lifetime_ps": 7.2, "percent_of_heat_capacity_that_carries_half_the_heat": 1.7}, "frequency_below_which_heat_is_carried_cm-1": {"50%": 127, "90%": 267}, "percent_of_heat_by_frequency_cm-1": {"0 to 50": 11, "50 to 100": 28, "100 to 150": 24, "150 to 200": 17, "200 to 250": 7, "250 to 300": 6, "300 to 350": 4, "over 350": 2}, "percent_of_heat_by_branch": {"1": 25, "2": 24, "3": 28, "4": 6, "5": 4, "6": 1, "7 to 30": 12}, "modes_that_carry_the_most_heat": [{"branch": 3, "at": "q = (1/11, 0, 0)", "equivalent_wavevectors": 6, "frequency_cm-1": 74, "speed_km_per_s": 9.6, "lifetime_ps": 20, "percent_of_heat": 4.8}, {"branch": 2, "at": "q = (1/11, 0, 0)", "equivalent_wavevectors": 6, "frequency_cm-1": 42, "speed_km_per_s": 5.5, "lifetime_ps": 49, "percent_of_heat": 3.9}, {"branch": 3, "at": "q = (0, 0, 1/3)", "equivalent_wavevectors": 2, "frequency_cm-1": 58, "speed_km_per_s": 7.5, "lifetime_ps": 64, "percent_of_heat": 3.6}, {"branch": 2, "at": "q = (1/11, 0, 1/3)", "equivalent_wavevectors": 6, "frequency_cm-1": 50, "speed_km_per_s": 4.6, "lifetime_ps": 51, "percent_of_heat": 2.5}, {"branch": 3, "at": "q = (0, 1/11, 1/3)", "equivalent_wavevectors": 6, "frequency_cm-1": 88, "speed_km_per_s": 8.1, "lifetime_ps": 16, "percent_of_heat": 2.5}, {"branch": 1, "at": "q = (1/11, 0, 0)", "equivalent_wavevectors": 6, "frequency_cm-1": 34, "speed_km_per_s": 4.5, "lifetime_ps": 33, "percent_of_heat": 1.8}, {"branch": 1, "at": "q = (0, 1/11, 1/3)", "equivalent_wavevectors": 6, "frequency_cm-1": 52, "speed_km_per_s": 4.8, "lifetime_ps": 32, "percent_of_heat": 1.7}, {"branch": 3, "at": "q = (1/11, 1/11, 1/3)", "equivalent_wavevectors": 12, "frequency_cm-1": 135, "speed_km_per_s": 8.4, "lifetime_ps": 6.6, "percent_of_heat": 1.7}], "heat_capacity_weighted_anharmonic_linewidth_percent_of_frequency": 1.0, "cubic_forces_at_classical_thermal_displacements_percent_of_harmonic": 13, "four_phonon_percent_of_heat_carrying_phonons_scattering": 4, "tunnelling_percent_of_conductivity": 2}, "structure": {"cell": {"a": 4.633, "c": 14.535}, "sites": [["Fe", "6b", 0, 0, 0], ["B", "6a", 0, 0, 0.25], ["O", "18e", 0.2972, 0, 0.25]], "relaxed_in": "r²SCAN+U (U = 2.5 eV on Fe)", "starting_structure": "a measured one from the Crystallography Open Database"}, "ground_state": {"method": "r²SCAN+U", "program": "dft", "energy_above_hull_meV_per_atom": 0, "magnetic_order": "antiferromagnetic"}, "notes_on_the_results": {"notes": ["The conductivity would be 4% higher without four-phonon scattering, and 2% higher in the relaxation-time approximation.", "Our own correction for the longest sound waves, which phono3py's mesh samples poorly, gives 11% of the conductivity.", "By the fitted force constants, the lowest optical mode at Γ is 223 cm⁻¹, with 66% of its kinetic energy on Fe and 32% on O; and the lowest mode of the waves that double the cell, at q = (0, 1/2, 1), is 149 cm⁻¹, with 87% of its kinetic energy on Fe and 11% on O.", "A separate calculation of its harmonic spectrum, by frozen waves, found no imaginary mode at its own wavevectors."]}, "run_times": {"this_property": ["Drawing of randomly displaced supercells: 1 s on 4 vCPUs (AMD EPYC).", "r²SCAN+U single point, 88 runs (spin-polarised): from 8 s (30 atoms, 18 k-points) to 21 s (50 atoms, 16 k-points) on 16 vCPUs, summing to 19 min.", "r²SCAN+U single point, 12 runs (30 atoms, spin-polarised): from 16 s (9 k-points) to 26 s (12 k-points) on 4 vCPUs (AMD EPYC), summing to 3.8 min.", "PBEsol+U single point, 2 runs (10 atoms, spin-polarised): 5 s (100 k-points) and 9 s (448 k-points) on 4 vCPUs (Intel Xeon).", "PBEsol+U relaxation (10 atoms, 100 k-points, spin-polarised, 6 steps): 9 s on 4 vCPUs (Intel Xeon).", "PBEsol+U single point with band energies (10 atoms, 448 k-points, bands at 139 k-points, spin-polarised): 5 s on 16 vCPUs (AMD EPYC).", "PBEsol+U single point with band energies (10 atoms, 448 k-points, bands at 58 k-points, spin-polarised): 21 s on 4 vCPUs (Intel Xeon).", "PBEsol+U DFPT permittivity and Born charges with their ground state (10 atoms, 196 k-points, 256-point k-mesh for the field's response in a reduced basis, 840-point k-mesh for the sum of the electric susceptibility, spin-polarised): 4.5 min on 16 vCPUs (Intel Xeon).", "phono3py and FourPhonon, phonon Boltzmann transport with three-phonon scattering and randomly sampled four-phonon processes, after a fit of force constants to given forces (10 atoms, 1,089 three-phonon q-points): 4.0 min on 16 vCPUs (AMD EPYC).", "Together these used 7.5 vCPU-hours."]}}